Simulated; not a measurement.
{"formula": "VFe3Ni4", "space_group": "I4/mmm", "property": "relaxed structure and formation energy", "method": {"name": "r²SCAN", "program": "dft", "known_error": "On magnetic metals in our tests, it missed measured formation enthalpies by 0.08 eV per atom and volumes by 2% on average. Its competing phases and elements may have used any of our builds. Put on one zero, their energies agreed within 0.13 meV per atom in nine of ten, but about one magnetic run in fifty ended in another state."}, "notes": ["A learned potential took the relaxation's first steps, and DFT finished it. No distortion of lower symmetry was looked for, except any that an order of spins or orbitals brings, so the crystal may be unstable against one.", "The hull is built from a list of measured and predicted phases of these elements, in the same method. Most of those were relaxed by a learned potential and then loosely by DFT, which in a few left the potential's cell as it was.", "In our tests the cohesive energies of 22 transition metals missed by 0.4 eV per atom on average, and a compound carries its elements' errors in proportion.", "The states at the Fermi level are averaged over about 0.1 eV.", "A label such as Fe1 counts that element's sites, in the structure's order.", "The formation energy is relative to bcc V, ferromagnetic bcc Fe and ferromagnetic fcc Ni.", "Our list of phases has no other structure of this formula, so none was compared.", "r²SCAN puts the magnetic metals Cr, Fe and Co too low in energy beside many of their compounds, so one that has been made can seem unstable, most of all where that element is among its competing phases. In our tests, the formation energies of CoSb, Co₂P, Zr₂Co, HfCo₂, FeGe, FeSi and Cr₃Si lay about 0.1 to 0.2 eV per atom above measured ones, but those of Pt's alloys with Cr or Fe (CrPt₃, FePt, FePt₃ and Fe₃Pt) lay about as far below.", "r²SCAN can give a metal moments that are too large, or that the real one lacks, and can choose the wrong order."], "values": {"formation_energy_eV_per_atom": -0.125, "energy_above_hull_meV_per_atom": 22, "cohesive_energy_eV_per_atom": 4.79, "band_gap_eV": 0.0, "states_at_fermi_level_per_eV_per_atom": 0.51, "unenhanced_sommerfeld_coefficient_mJ_per_K2_per_mol_of_atoms": 1.2, "density_g_per_cm3": 8.34, "volume_Å3_per_atom": 11.28, "magnetic_order": "ferrimagnetic", "kind_of_order_is_decided_in_this_method": true, "net_moment_μB_per_formula_unit": 8.95, "dimensions_of_bonding": 3, "is_polar": false, "nearest_neighbours_Å": {"Fe–Fe": 2.5, "Ni–Ni": 2.5, "V–Fe": 2.5}, "neighbours": {"V": "4 Fe at 2.50 Å and 8 Ni at 2.53 Å [cuboctahedron]", "Fe1": "4 V at 2.50 Å and 8 Ni at 2.53 Å [cuboctahedron]", "Fe2": "4 Fe at 2.50 Å and 8 Ni (4 at 2.51 and 4 at 2.55 Å) [cuboctahedron]", "Ni": "4 Ni at 2.50 Å, 6 Fe (2 at 2.51, 2 at 2.53 and 2 at 2.55 Å) and 2 V at 2.53 Å [cuboctahedron]"}, "shortest_distances_of_other_pairs_Å": {"V–V": 3.53}, "lowest_mixture_of_other_formulas": [{"formula": "FeNi", "space_group": "P4/mmm", "share_of_atoms": 0.4, "formation_energy_eV_per_atom": -0.105, "structure_is_from": "the Materials Project"}, {"formula": "VNi3", "space_group": "I4/mmm", "share_of_atoms": 0.4, "formation_energy_eV_per_atom": -0.223, "structure_is_from": "the Materials Project"}, {"formula": "VFe7", "space_group": "I4/mmm", "share_of_atoms": 0.2, "formation_energy_eV_per_atom": -0.08, "structure_is_from": "our own calculations"}], "energy_above_that_mixture_meV_per_atom": 22}, "structure": {"cell": {"a": 3.533, "c": 14.459}, "sites": [["V", "2a", 0, 0, 0], ["Fe", "2b", 0, 0, 0.5], ["Fe", "4e", 0, 0, 0.2518], ["Ni", "8g", 0, 0.5, 0.1248]], "relaxed_in": "r²SCAN", "before_relaxation": {"source": "a calculated one from the Alexandria database", "space_group": "I4/mmm", "cell": {"a": 3.529, "c": 14.578}, "sites": [["V", "2a", 0, 0, 0], ["Fe", "2b", 0, 0, 0.5], ["Fe", "4e", 0, 0, 0.2513], ["Ni", "8g", 0, 0.5, 0.1249]]}}, "run_times": {"relaxation_and_ground_state": ["The learned potential PET-OMat, first guess at the structure, which DFT may not use (8 atoms): 14 s on 4 vCPUs (AMD EPYC).", "r²SCAN single point (8 atoms, 100 k-points, spin-polarised): 20 s on 4 vCPUs (AMD EPYC).", "r²SCAN relaxation, 3 runs (spin-polarised): from 12 s (8 atoms, 512 k-points, 6 steps) to 27 s (16 atoms, 216 k-points, 6 steps) on 16 vCPUs (AMD EPYC), summing to 51 s.", "r²SCAN single point, 11 runs: from 7 s (8 atoms, 512 k-points, light settings) to 41 s (16 atoms, 256 k-points, spin-polarised, light settings) on 4 vCPUs (AMD EPYC), summing to 3.5 min.", "r²SCAN single point, 5 runs (16 atoms, spin-polarised): from 16 s (256 k-points, light settings) to 23 s (480 k-points) on 16 vCPUs (AMD EPYC), summing to 91 s.", "r²SCAN single point with band energies (8 atoms, 1,125 k-points, bands at 223 k-points, spin-polarised): 17 s on 16 vCPUs (AMD EPYC).", "Together these used 59 vCPU-minutes."]}}